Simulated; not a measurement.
{"formula": "MgSeO3", "space_group": "Pnma", "property": "elastic stiffness", "method": {"name": "r²SCAN, from the stresses under strains of about 1% with the atoms relaxed, at 0 K", "program": "dft", "known_error": "In our tests of r²SCAN on semiconductors and insulators without moments, the bulk modulus was typically 6% from the measured one (167 crystals), and the shear modulus 4%, mostly too high (57)."}, "notes": ["The constants are the independent ones, in Voigt's notation, with x along a and y in the plane of a and b.", "The first three moduli are a polycrystal's, as Hill's means of Reuss's and Voigt's bounds, and they give the sound speeds and the Debye temperature. The hydrostatic bulk modulus is a single crystal's, in the limit of zero pressure. The minimum conductivity is Cahill's estimate of what vibrations alone would carry in the same solid fully disordered, at high temperature, and isn't the crystal's.", "An elastically stable crystal can still have unstable vibrations.", "The remaining notes are on the crystal's structure and ground state.", "A real form can lie above another if it is made at high pressure or temperature. DFT can also misrank two forms, as r²SCAN puts rutile above anatase, and hcp Co above bcc.", "The gap in r²SCAN is typically 20 to 30% too narrow, by our tests."], "caution": "The crystal's structure or ground state is in some doubt; see the notes after the results.", "values": {"bulk_modulus_GPa": 93.7, "shear_modulus_GPa": 61.9, "young_modulus_GPa": 152, "poisson_ratio": 0.23, "elastically_stable": true, "elastic_constants_GPa": {"C11": 169, "C12": 43.8, "C13": 56.0, "C22": 154, "C23": 71.9, "C33": 183, "C44": 87.0, "C55": 59.8, "C66": 57.3}, "density_g_per_cm3": 4.42, "hydrostatic_bulk_modulus_GPa": 93.1, "bulk_modulus_bounds_GPa": [93.1, 94.4], "shear_modulus_bounds_GPa": [60.6, 63.1], "universal_anisotropy_index": 0.22, "bulk_over_shear_modulus": 1.52, "young_moduli_along_x_y_z_GPa": [148, 123, 141], "linear_compressibilities_along_x_y_z_per_TPa": [3.99, 4.13, 2.62], "longitudinal_sound_speed_km_per_s": 6.32, "transverse_sound_speed_km_per_s": 3.74, "mean_sound_speed_km_per_s": 4.15, "debye_temperature_K": 549, "minimum_lattice_thermal_conductivity_W_per_m_K": 1.5}, "structure": {"cell": {"a": 5.933, "b": 7.663, "c": 5.004}, "sites": [["Mg", "4a", 0, 0, 0], ["Se", "4c", 0.0224, 0.25, 0.4819], ["O", "4c", 0.0691, 0.25, 0.8208], ["O", "8d", 0.1825, 0.0787, 0.3619]], "relaxed_in": "r²SCAN", "starting_structure": "a calculated one from the Materials Project"}, "ground_state": {"method": "r²SCAN", "program": "dft", "energy_above_hull_meV_per_atom": 37, "magnetic_order": "none"}, "notes_on_the_results": {"notes": ["The remaining notes are on the crystal's structure and ground state.", "The crystal lies 37 meV per atom above another structure of this formula, one built by analogy with a form of NiSeO₃, in space group C2/c."]}, "run_times": {"this_property": ["r²SCAN relaxation in a fixed cell for the elastic constants, 6 runs (20 atoms, 80 k-points, 6 steps): 14 to 22 s each on 16 vCPUs (AMD EPYC), summing to 1.8 min."]}}